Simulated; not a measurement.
{"fragment": "cyclo[C(CH2CH2)CHCHCHCH]", "formula": "C7H8", "face": "Ru(10-11)", "about": "Part of a network of reactions for the thermal atomic layer deposition of Ru on itself. The slab was cut from the crystal at rev-vdW-DF2's lattice (a = 2.711, c = 4.276 Å), and is 6.5 Å thick, with its lowest 50% of atoms held. In rev-vdW-DF2 its surface energy is 10% above that of the lowest face that was tried, (0001). In rev-vdW-DF2's tests of this slab with Cl, CO and an adatom, a finer k-mesh than the energies' moved an energy of adsorption by up to 0.02 eV (1.0%), a wider cell (where the site was the same) by 0.008 eV (0.4%), and more held layers by 0.09 eV (4.8%), where the percentages are of those energies' mean size.", "method": "Plane-wave PAW DFT. rev-vdW-DF2 made the structures and vibrations, from starts that learned potentials proposed, and r²SCAN+rVV10, optB88-vdW and RPBE are single points on those structures. optB88-vdW is close kin to rev-vdW-DF2, so their agreement shows little, and RPBE has no dispersion, so it binds large fragments too weakly. A star marks what is adsorbed. Each fragment is alone in its cell on a clean face, where a film that grows is crowded and rough. Energies are electronic, with no zero-point energy unless they say so. The slab is Ru56, with its lowest 28 atoms held, in a cell of 0.93 nm² by 22.5 Å, with a dipole correction. Its k-mesh is 2×2 shifted for structures and 3×3 for energies, which are extrapolated from a Gaussian smearing of 0.2 eV. Each energy had a search for lower electronic states. rev-vdW-DF2's also tested for a magnet, and the other methods have spin only where it found one. Free molecules and solids were relaxed in rev-vdW-DF2 too, in cells and meshes of their own, and each method has one cutoff for them and the slab. Atoms count as bonded within 1.22 times the sum of their covalent radii plus 0.1 Å, and hollows of different stacking aren't told apart. Wavenumbers are with the slab held still, so by the reduced mass the stretch of a bond to one of its atoms is too low, by up to about half where that atom is much the lighter.", "search": "The learned potential PET-MAD relaxed 112 starts, which were made by docking it at random sites. It then tried 96 changes to the lowest. Another learned potential relaxed 144 more starts. DFT relaxed 5 of the proposed structures.", "known_errors": ["Against 9 binding energies of H, O and small molecules on Ru, Rh and Ir, derived from measurements, the mean absolute error was 0.33 eV (29% of the mean size) in rev-vdW-DF2, 0.49 (43%) in r²SCAN+rVV10, 0.33 (29%) in optB88-vdW and 0.29 (25%) in RPBE. In rev-vdW-DF2, all of them were too strong. RPBE's error is mostly that of NH₃ and two alkanes, which it binds too weakly or not at all. In rev-vdW-DF2, 7 differences between them of over 0.2 eV (0.61 on average) were 25% off, and 100% had the right sign. So rev-vdW-DF2 missed our pass mark (0.2 eV and 25%, with differences under 50% off and 85% right in sign). Trends between faces are barely tested. No measured case had a halogen, a precursor or a large ligand, or was on Mo or a compound.", "A random 75 early fragments were searched again, about three times as hard and from another seed. In rev-vdW-DF2 that found a state over 0.1 eV lower (3% of a mean formation energy) in 6 of them, by at most 0.8 eV. The larger ones among them had had about 50 to 65 starts on PET-MAD, where later ones have 112."], "first_starts_that_became_something_else_on_PET-MAD": {"[CH]1[CH][CH][C]2([CH]1)[CH2][CH2]2*": 6, "cyclo[C(CH2CH2)CHCCHCH]* + H*": 5, "cyclo[C(CH2CH2)CCHCHCH]* + H*": 5, "cyclo[C(CHCH2)CHCHCHCH]* + H*": 2, "others": 2}, "formation_energy_eV": {"reaction": "7 CH4(g) → cyclo[C(CH2CH2)CHCHCHCH]* + 10 H2(g)", "rev-vdW-DF2": 4.61, "r²SCAN+rVV10": 5.2, "optB88-vdW": 4.82, "RPBE": 7.51, "range": "2.90 eV, 52% of their mean size (0.59 eV without RPBE)", "signs": "agree"}, "in_rev-vdW-DF2": {"bonded": "C to 2 Ru (×3); H to 1 Ru; C to 1 Ru (×3)", "bonds_to_the_slab_Å": {"C1–Ru(s)": [2.15, 2.4], "H3–Ru(s)": [1.99], "C7–Ru(s)": [2.18], "C8–Ru(s)": [2.21], "C10–Ru(s)": [2.32, 2.4], "C12–Ru(s)": [2.28, 2.46], "C14–Ru(s)": [2.17]}, "own_bonds_Å": {"C1–H3": 1.15, "C1–C4": 1.53, "C4–C7": 1.51, "C7–C8": 1.46, "C8–C10": 1.47, "C10–C12": 1.48, "C7–C14": 1.48, "C12–C14": 1.47}, "bader_charge_e": -0.75, "bader_charges_e": {"C1": -0.26, "C4": 0.06, "C7": -0.1, "C8": -0.15, "C10": -0.18, "C12": -0.17, "C14": -0.14}, "work_function_eV": {"clean": 5.2, "with_it": 4.16}, "d_band_centre_of_the_bonded_atoms_when_clean_eV": -1.38, "largest_move_of_a_slab_atom_Å": 0.12, "wavenumbers_cm-1": "104 110 123 237 271 277 352 357 399 440 528 549 563 685 727 747 767 786 852 879 885 907 941 946 1009 1023 1089 1110 1159 1203 1232 1235 1261 1292 1339 1375 1410 2407 2826 2932 2952 3018 3039 3074 3088", "poses_and_their_eV_above_it_on_the_structures_mesh": [["C to 2 Ru (×3); H to 1 Ru; C to 1 Ru (×3)", 0.0], ["C to 2 Ru (×3); H to 1 Ru; C to 1 Ru (×3)", 0.02], ["C to 2 Ru (×4); H to 1 Ru; C to 1 Ru (×2)", 0.03], ["C to 1 Ru (×4); C to 2 Ru (×2)", 0.08], ["C to 1 Ru (×4); C to 2 Ru (×2)", 0.15]], "structure_Å": "C1 0.00 0.00 1.87; H2 0.82 0.52 2.40; H3 0.38 -1.09 1.93; C4 -1.34 0.08 2.60; H5 -1.25 -0.29 3.64; H6 -1.67 1.13 2.66; C7 -2.38 -0.73 1.86; C8 -3.81 -0.41 1.92; H9 -4.15 0.48 2.45; C10 -4.59 -1.66 1.93; H11 -5.50 -1.75 2.52; C12 -3.62 -2.78 1.85; H13 -3.80 -3.73 2.35; C14 -2.27 -2.21 1.83; H15 -1.47 -2.70 2.40; Ru(s) -0.06 1.15 0.06; Ru(s) 0.00 -1.55 0.04; Ru(s) -2.35 -0.23 -0.26; Ru(s) -5.03 -0.20 0.08; Ru(s) -5.02 -2.97 0.06; Ru(s) -2.31 -2.92 -0.22"}, "run_times": ["a search for a fragment's poses with the learned potential PET-MAD (71 atoms): 630 s on 16 vCPUs (Intel Xeon).", "relaxations with a learned potential, and not DFT (71 atoms): 19 s on one shared H100.", "rev-vdW-DF2 relaxation of a slab, 6 runs (56 to 71 atoms): 27 to 507 s each on 16 vCPUs (AMD EPYC, Intel Xeon).", "rev-vdW-DF2 single point on a slab, with a search for lower electronic states, 3 runs (56 to 71 atoms): 19 to 331 s each on 16 vCPUs (AMD EPYC).", "r²SCAN+rVV10 single point on a slab, with a search for lower electronic states, 2 runs (56 to 71 atoms): 134 to 208 s each on 16 vCPUs (AMD EPYC, Intel Xeon).", "optB88-vdW single point on a slab, with a search for lower electronic states, 2 runs (56 to 71 atoms): 45 s each on 16 vCPUs (AMD EPYC, Intel Xeon).", "RPBE single point on a slab, with a search for lower electronic states, 2 runs (56 to 71 atoms): 35 to 65 s each on 16 vCPUs (AMD EPYC, Intel Xeon).", "rev-vdW-DF2 force constants of an adsorbate by finite differences in the DFT code, 3 runs (71 atoms): 284 to 1,010 s each on 16 vCPUs (AMD EPYC, Intel Xeon)."]}